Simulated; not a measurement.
{"formula": "KH3PO3F", "space_group": "P2_1/c", "property": "relaxed structure and formation energy", "method": {"name": "r²SCAN", "program": "dft", "known_error": "On oxides and halides in our tests, it missed measured formation enthalpies by 0.07 eV per atom and volumes by 1% on average. Its competing phases and elements may have used one too. Put on one zero, their energies agreed within 0.13 meV per atom in nine of ten, but about one magnetic run in fifty ended in another state."}, "notes": ["The hull is built from a list of measured and predicted phases of these elements, in the same method. Most of those were relaxed by a learned potential and then loosely by DFT, which in a few left the potential's cell as it was.", "The formation energy leaves out zero-point energy, which matters with so much hydrogen.", "A label such as H1 counts that element's sites, in the structure's order.", "Our list of phases has no other structure of this formula, so none was compared.", "The gap in r²SCAN is typically 20 to 30% too narrow, by our tests."], "structure": {"cell": {"a": 6.489, "b": 10.817, "c": 7.768, "beta": 125.33}, "sites": [["K", "4e", 0.059, 0.1833, 0.4492], ["H", "4e", 0.2781, 0.0343, 0.8741], ["H", "4e", 0.2844, 0.5586, 0.7334], ["H", "4e", 0.418, 0.7197, 0.0548], ["P", "4e", 0.3968, 0.0425, 0.2062], ["O", "4e", 0.2241, 0.0713, 0.9623], ["O", "4e", 0.337, 0.5095, 0.2177], ["O", "4e", 0.3709, 0.1526, 0.3142], ["F", "4e", 0.255, 0.7303, 0.4569]], "relaxed_in": "r²SCAN", "before_relaxation": {"source": "a measured one from the Crystallography Open Database", "space_group": "P2_1/c", "cell": {"a": 6.467, "b": 11.04, "c": 7.841, "beta": 125.24}, "sites": [["K", "4e", 0.0677, 0.1802, 0.4489], ["H", "4e", 0.293, 0.046, 0.898], ["H", "4e", 0.299, 0.552, 0.724], ["H", "4e", 0.418, 0.748, 0.041], ["P", "4e", 0.3992, 0.0449, 0.2041], ["O", "4e", 0.23, 0.0761, 0.9656], ["O", "4e", 0.3376, 0.5084, 0.2216], ["O", "4e", 0.3796, 0.1523, 0.3137], ["F", "4e", 0.2428, 0.7368, 0.4496]]}}, "values": {"formation_energy_eV_per_atom": -1.768, "energy_above_hull_meV_per_atom": 14, "cohesive_energy_eV_per_atom": 4.06, "band_gap_eV": 7.4, "gap_is_direct": true, "least_direct_gap_eV": 7.4, "density_g_per_cm3": 2.09, "volume_Å3_per_atom": 12.36, "magnetic_order": "none", "dimensions_of_bonding": 3, "is_polar": false, "nearest_neighbours_Å": {"H–O": 1.01, "H–F": 1.03, "H–P": 1.4, "P–O": 1.51, "K–F": 2.63}, "neighbours": {"K": "2 F at 2.63 and 2.70 Å and 5 O at 2.76 to 2.94 Å", "H1": "1 O at 1.01 Å, facing 1 O at 1.54 Å (O–H···O 173°)", "H2": "1 P at 1.40 Å", "H3": "1 F at 1.03 Å and 1 O at 1.35 Å", "P": "1 H at 1.40 Å and 3 O (1 at 1.51, 1 at 1.52 and 1 at 1.58 Å)", "O1": "1 H at 1.01 Å, 1 P at 1.58 Å and 1 K at 2.84 Å", "O2": "1 P at 1.51 Å and 2 K at 2.76 and 2.82 Å", "O3": "1 H at 1.35 Å, 1 P at 1.52 Å and 2 K at 2.79 and 2.94 Å", "F": "1 H at 1.03 Å and 2 K at 2.63 and 2.70 Å (K–F–K 102°)"}, "lowest_mixture_of_other_formulas": [{"formula": "KH2PO4", "space_group": "Fdd2", "share_of_atoms": 0.667, "formation_energy_eV_per_atom": -1.964, "structure_is_from": "the Materials Project"}, {"formula": "KPF6", "space_group": "R-3", "share_of_atoms": 0.111, "formation_energy_eV_per_atom": -3.022, "structure_is_from": "the Materials Project"}, {"formula": "H2", "share_of_atoms": 0.111}, {"formula": "PH3", "space_group": "Pnma", "share_of_atoms": 0.056, "formation_energy_eV_per_atom": -0.032, "structure_is_from": "our own calculations"}, {"formula": "KHF2", "space_group": "I4/mcm", "share_of_atoms": 0.056, "formation_energy_eV_per_atom": -2.428, "structure_is_from": "the Materials Project"}], "energy_above_that_mixture_meV_per_atom": 14}, "measured": ["Measured at an unlisted temperature: a = 6.467 Å, b = 11.040 Å, c = 7.841 Å and β = 125.24° (Altenburg and Mootz, Acta Crystallographica B 27, 1982, 1971; COD 2106176). The relaxed volume is 2.7% smaller. In the measured cell, the relaxed fractional coordinates put every atom but H within 0.10 Å of its measured place, and every H within 0.34 Å. A measured place of H is often rough, above all where it was found with X-rays, which hardly see H and put it too near the atom that it is bonded to.", "Measured: volume 12.70 Å³/atom (diffraction)."], "notes_on_the_results": {"notes": ["DFT reaches this structure both by itself and after a learned potential has taken the relaxation's first steps. No distortion of lower symmetry was looked for, except any that an order of spins or orbitals brings, so the crystal may be unstable against one.", "The formation energy is relative to bcc K, H₂ molecules, black P (measured enthalpies usually start from red P or else from white P, which lies higher), O₂ molecules and F₂ molecules.", "The relaxed crystal is itself among the listed phases, one from the Materials Project, and the Materials Project or the COD lists a sample in its space group.", "No moments survive from a start with parallel spins.", "The band gap is direct, at a point near k = (0.12, 0, −0.11). The valence bands are as high at Γ, to within 0.01 eV. Here k is in the reciprocal axes of the conventional cell."]}, "run_times": {"relaxation_and_ground_state": ["The learned potential PET-MAD, first guess at the structure, which DFT may not use (36 atoms): 15 s on 4 vCPUs (AMD EPYC).", "r²SCAN single point, 3 runs (36 atoms): from 10 s (24 k-points, spin-polarised) to 10 s (96 k-points) on 16 vCPUs (AMD EPYC), summing to 30 s.", "r²SCAN relaxation, 2 runs (36 atoms): 15 s (24 k-points, 7 steps) and 17 s (12 k-points, 12 steps) on 16 vCPUs (AMD EPYC).", "r²SCAN single point with band energies, 3 runs (36 atoms, 24 k-points): from 8 s (bands at 10 k-points) to 13 s (bands at 66 k-points) on 16 vCPUs (AMD EPYC), summing to 33 s.", "Together these used 26 vCPU-minutes."]}}